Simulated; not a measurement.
{"material": "amorphous Si₈₃Ba₁₇ oxide", "nominal_atomic_percent": {"Ba": 6.01, "O": 64.66, "Si": 29.33}, "how_its_cells_were_made": "The learned potential PET-MAD-S 1.6 cooled 6 melts of about 99 atoms (starting temperature 4300 to 4500 K) at 94 to 98 K/ps, with its pressure corrected to DFT's, to 45% of their starting temperature, and then to 300 K in a few ps. VASP, in r²SCAN+rVV10 without spin, then relaxed each glass's atoms and volume at 0 K. Springs kept the hot anions from pairing. So fast a quench leaves more disorder than a real glass has, and the composition may really crystallise or unmix.", "cell": "Number 1 of 6. One cell's values scatter about the glass's.", "atoms_in_the_cell": {"Ba": 6, "O": 64, "Si": 29}, "structure": {"method": "A learned potential's quench, last relaxed in r²SCAN+rVV10 by our DFT code.", "cubic_cell_side_angstrom": 11.439, "positions_angstrom": {"Ba": [[6.69, 9.74, 4.64], [3.17, 4.47, 4.01], [7.26, 8.06, 8.56], [6.96, 6.36, 2.06], [3.17, 8.38, 2.89], [10.38, 1.76, 5.52]], "O": [[10.64, 0.07, 1.43], [8.88, 1.06, 7.77], [1.87, 6.45, 1.69], [6.94, 5.29, 5.2], [5.21, 7.06, 4.06], [3.73, 0.03, 1.27], [1.42, 10.12, 1.29], [0.91, 4.32, 0.19], [7.24, 5.59, 8.78], [4.94, 7.25, 10.27], [4.98, 4.79, 11.38], [8.62, 4.04, 7.09], [1.0, 9.47, 5.83], [7.55, 2.5, 2.72], [9.76, 5.08, 9.41], [8.35, 8.34, 3.19], [7.98, 0.66, 4.61], [4.31, 3.32, 6.77], [2.41, 4.99, 7.1], [1.01, 1.92, 1.2], [10.77, 7.3, 3.75], [2.68, 5.96, 10.63], [2.95, 2.06, 3.84], [5.78, 0.62, 3.02], [4.57, 0.72, 9.92], [0.64, 0.8, 3.58], [8.92, 3.64, 4.54], [10.22, 2.38, 2.73], [5.69, 9.71, 10.18], [1.82, 0.78, 5.85], [4.45, 0.72, 6.46], [3.04, 3.67, 1.41], [10.25, 10.82, 6.51], [10.39, 9.83, 4.1], [8.92, 4.73, 2.07], [4.64, 5.83, 6.29], [2.89, 10.27, 7.42], [10.05, 7.76, 9.35], [6.2, 0.04, 0.51], [2.61, 2.52, 10.58], [9.48, 10.16, 8.88], [5.97, 2.36, 4.95], [10.27, 8.19, 6.19], [7.64, 10.2, 7.0], [9.45, 5.91, 5.62], [5.14, 2.29, 0.97], [0.15, 6.57, 10.95], [11.1, 9.82, 10.82], [0.64, 6.24, 5.73], [6.54, 7.72, 6.25], [0.59, 9.34, 8.44], [2.26, 7.66, 7.28], [10.53, 8.87, 1.68], [2.91, 10.7, 3.93], [5.2, 4.49, 2.54], [2.58, 1.28, 8.28], [8.09, 3.03, 9.37], [4.39, 5.06, 8.86], [3.36, 9.21, 11.32], [5.44, 8.39, 1.21], [6.43, 2.06, 7.56], [0.4, 6.11, 8.35], [2.15, 11.41, 10.55], [7.13, 0.49, 9.55]], "Si": [[1.7, 9.19, 7.28], [4.24, 5.76, 10.31], [9.9, 8.56, 3.14], [5.18, 0.78, 1.52], [8.9, 3.4, 2.86], [1.43, 5.88, 0.28], [1.86, 3.07, 0.48], [11.26, 10.09, 0.95], [5.86, 6.55, 5.44], [8.94, 10.88, 7.52], [8.38, 4.72, 5.63], [7.61, 1.71, 8.58], [3.0, 1.15, 9.83], [4.67, 3.82, 1.23], [10.8, 6.3, 9.58], [10.64, 6.87, 5.29], [2.69, 10.59, 0.39], [10.85, 9.61, 5.62], [10.71, 9.26, 9.38], [11.34, 1.31, 2.22], [4.02, 4.8, 7.33], [2.93, 0.4, 6.96], [6.89, 1.54, 3.85], [5.32, 2.1, 6.4], [5.9, 11.33, 10.37], [4.89, 8.63, 11.19], [8.37, 4.51, 8.7], [2.24, 0.68, 4.18], [1.43, 6.26, 7.16]]}}, "density": {"method": "The volume that VASP's r²SCAN+rVV10 gave after the learned potential's quench.", "known_error": "It was 4% from the measured density (root mean square) in 45 oxide glasses and dense films.", "g_per_cm3": 2.95}, "thermal_conductivity": {"method": "Calculated by the harmonic theory of Allen and Feldman, in r²SCAN+rVV10 without spin, by our plane-wave PAW DFT code. That relaxed the cell's atoms again at its volume, to 0.003 eV/Å, and found its force constants by perturbation theory, at 500 eV and Γ. They were interpolated to 4×4×4 wavevectors, with the long-ranged forces of the Born charges. A mode's diffusivity sums its couplings to the others by the heat flux, and we gave that sum's delta function a Gaussian's standard deviation of 1.4 meV, which is four spacings of the lower half of the modes. The modes have Bose–Einstein statistics, and the structure is frozen at every temperature. Anharmonicity, the long free paths of sound waves, any electrons' heat and a film's interfaces are left out.", "known_error": "It usually reads low, and it failed its check on films. For about 55 bulk oxide glasses at room temperature, it gave a median 0.8 of the measured value, and 0.65 to 1.1 for eight in ten. About a quarter of those were measured as diffusivities, which we multiplied by our own heat capacities. For 19 oxide and nitride films the median was 0.8 too, but that range was 0.5 to 1.6, and it predicted the changes between one laboratory's films no better than assuming none. In–Zn and In–Ga–Zn oxides read 0.45 to 0.75, and no oxide of Hf or Zr could be checked. Other temperatures are nearly unchecked, and the cold values can be much lower still, as Si₃N₄'s was at 100 K.", "cautions": ["Some of these results are doubtful; see the notes after them."], "at_300_k_w_per_m_k": 0.738, "along_x_y_and_z_at_300_k_w_per_m_k": [0.656, 0.836, 0.721], "by_temperature_w_per_m_k": {"100 K": 0.377, "150 K": 0.514, "200 K": 0.612, "250 K": 0.683, "300 K": 0.738, "400 K": 0.813, "500 K": 0.861, "600 K": 0.893}, "notes_on_the_results": {"cautions": ["In this cell, some interpolated modes away from Γ are imaginary, and are left out."]}}, "dielectric_response": {"method": "Perturbation theory in r²SCAN+rVV10 by our DFT code, on a shifted 2×2×2 mesh, with the ions' part from the harmonic modes at Γ. One soft mode can dominate that part in a cell.", "known_error": "These weren't themselves checked against measurements. In 356 oxide cells both constants were a median 2% above those of a method in VASP, whose static constant erred by about 25% against measured oxides. That one was 1.6 to 1.8 times too high for five of nine films with much La or Zr, and only 0.4 to 0.6 of the four highest measured constants, those of Nb₂O₅, SrTa₂O₆, LaLuO₃ and a bismuth borate.", "electronic_dielectric_constant": 2.39, "static_dielectric_constant": 6.19, "mean_born_charges_e": {"Ba": 2.56, "O": -1.69, "Si": 3.2}}, "run_times": ["r²SCAN+rVV10 relaxation, perturbation theory with a field and Allen–Feldman sums in our DFT code (99 atoms): 460 s on 16 vCPUs (AMD EPYC)."]}